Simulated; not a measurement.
{"formula": "Na3Tl3FeO8", "space_group": "C2/m", "property": "Bader charges", "method": {"name": "r²SCAN, with Bader's analysis of the density", "program": "our DFT code", "known_error": "In our tests on over 100 crystals, our DFT code's and VASP's mean charges of an element differed by 0.01 e in the median, and by about 0.3 e at most, in perchlorates, where our DFT code's match a calculation with all the electrons."}, "notes": ["A Bader charge is not an oxidation state: in a salt it's usually smaller, and in an alloy it also counts how the atoms share the space.", "Our own script averages the atoms' charges, and gives any maximum of the density on a bond between two like atoms of a non-metal or metalloid to those atoms.", "The values leave out spin–orbit coupling.", "The remaining notes are on the crystal's structure and ground state.", "r²SCAN can choose the wrong magnetic order, or give one to a crystal that really has none."], "caution": "The crystal's structure or ground state is in some doubt; see the notes after the results.", "values": {"mean_charges_e": {"Na": 0.88, "Tl": 1.53, "Fe": 1.88, "O": -1.14}, "mean_basin_volumes_Å3": {"Na": 8.3, "Tl": 16.5, "Fe": 7.3, "O": 15.1}}, "structure": {"cell": {"a": 11.532, "b": 6.506, "c": 6.606, "beta": 124.2}, "sites": [["Na", "2a", 0, 0, 0], ["Na", "4e", 0.25, 0.25, 0], ["Tl", "2d", 0, 0.5, 0.5], ["Tl", "4f", 0.25, 0.25, 0.5], ["Fe", "2c", 0, 0, 0.5], ["O", "4i", 0.2352, 0, 0.7102], ["O", "4i", 0.2646, 0, 0.2743], ["O", "8j", 0.0008, 0.2041, 0.3024]], "relaxed_in": "r²SCAN", "starting_structure": "a calculated one from the Alexandria database"}, "ground_state": {"method": "r²SCAN", "program": "our DFT code", "energy_above_hull_meV_per_atom": 47, "magnetic_order": "antiferromagnetic", "kind_of_order_is_decided_in_this_method": false}, "notes_on_the_results": {"notes": ["The remaining notes are on the crystal's structure and ground state.", "The magnetic order is undecided, since the lowest states are too close to rank with confidence.", "The gap depends on the order: in r²SCAN and on the same k-points, another state, with a net moment of 4.0 μB per formula unit, has a gap that is 0.10 eV narrower.", "Without a U, the gap in r²SCAN of a compound with moments on an open d shell can be several times too narrow."]}, "run_times": {"this_property": ["Our DFT code, r²SCAN single point with Bader charges (30 atoms, 108 k-points, spin-polarised): 45 s on 16 vCPUs (Intel Xeon)."]}}